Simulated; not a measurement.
{"formula": "Cu2HfTe2Se", "space_group": "C2/m", "property": "point defect", "of": {"defect": "Cu vacancy", "site": ["Cu", "4i", 0.287, 0, 0.5761]}, "method": {"name": "r²SCAN supercell at one k-point, searched from several starting structures in PBEsol, corrected for its size, and set against HSE06's band edges", "program": "VASP 6.6.1, with our DFT code for the band edges and the permittivity, and pydefect 0.10.1 for the correction"}, "notes": ["The remaining notes are on the crystal's structure and ground state.", "r²SCAN puts Cu's and Ag's filled d levels too high, so such a compound's gap is typically 0.6 to 1.1 eV too narrow, and can close."], "structure": {"cell": {"a": 19.885, "b": 4.021, "c": 7.238, "beta": 98.39}, "sites": [["Cu", "4i", 0.0451, 0, 0.1569], ["Cu", "4i", 0.287, 0, 0.5761], ["Hf", "4i", 0.3579, 0, 0.9488], ["Te", "4i", 0.2498, 0, 0.2166], ["Te", "4i", 0.419, 0, 0.6294], ["Se", "4i", 0.083, 0, 0.854]], "relaxed_in": "r²SCAN", "starting_structure": "a calculated one from the Open Quantum Materials Database"}, "values": {"host_band_gap_eV": 0.89, "stable_charges": [0, -1], "transition_levels": [{"charges": "0/-1", "above_valence_band_eV": 0.02, "below_conduction_band_eV": 0.86, "kind": "shallow acceptor"}], "formation_energy_with_fermi_level_at_valence_band_top_eV": {"0": 0.39, "-1": 0.42}, "formation_energy_with_fermi_level_in_mid_gap_eV": -0.03, "growth_for_these_energies": {"favours_the_defect": "most", "chemical_potentials_from_elements_at_0_K_eV": {"Cu": 0.0}, "in_equilibrium_with": ["the phases into which the crystal would decompose, in its place", "elemental Cu"]}}, "ground_state": {"method": "r²SCAN", "program": "our DFT code", "energy_above_hull_meV_per_atom": 14, "magnetic_order": "none"}, "notes_on_the_results": {"notes": ["Charges from +1 to −1 were calculated, in a supercell of 48 atoms whose images lie 10.8 Å apart. There, at one mean-value k-point, away from Γ, VASP relaxed eight defect structures with PBEsol, and then, with r²SCAN, the best at each charge that the defect held. A relaxation stops, often at its first step in the second functional, once it is predicted to gain under 4 meV more in the first or 8 meV in the second, and that gain is counted. One that runs out of steps may have up to 50 meV left. The size correction (after Kumagai and Oba) uses a static permittivity of 11 to 20 by axis. Of two sites it is on the one that is lowest at a charge of −1, by 0.49 eV in PBEsol. Its other charges were started only there, and on another site its levels may differ.", "Aligned by the mean electrostatic potential, HSE06's valence-band top lies 0.31 eV below r²SCAN's, and its conduction-band bottom 0.09 eV above r²SCAN's, whose gap is 0.49 eV with the supercell's settings. These values leave out spin–orbit coupling, which narrows the ground state's gap by 0.09 eV. Unless it is said below, a deep level stays put while those edges move, so its depth changes by that edge's shift.", "The level (0/−1) is shallow: no deeper state of its hole was found by a search that began in PBEsol, and a hydrogen-like model with a calculated band mass of 0.35 free-electron masses binds it by roughly 0.024 eV.", "At a charge of −1, its 4 nearest Te (at first 2.60 to 2.67 Å away) move about 0.05 Å inwards, its 2 nearest Cu (at first 2.64 Å away) move by under 0.05 Å on average, and its nearest Hf (at first 2.86 Å away) moves about 0.05 Å inwards.", "These energies put the crystal 14 meV per atom above its competing phases of other formulas, which is within the functional's error, so it is taken as level with them, which narrows the chemical potentials' range or fixes them.", "With the Fermi level less than 0.47 eV below the conduction-band bottom its energy is below zero, so it would form until it had pushed the Fermi level back."], "on_the_method": {"known_error": "This sort of defect wasn't checked systematically, but donors' levels deeper than 0.1 eV were 0.4 eV from measured ones on average, and anion vacancies' 0.6 eV; formation energies were 0.5 eV off for Schottky and Frenkel pairs, nearly all in halides, and a like calculation of neutral oxygen vacancies was 0.8 eV off."}}, "run_times": {"this_property": ["Our DFT code, r²SCAN single point (12 atoms, 36 k-points): 14 s on 4 vCPUs (AMD EPYC).", "Our DFT code, HSE06 single point with band energies (12 atoms, 64 k-points, bands at 4 k-points): 6.8 min on 16 vCPUs (AMD EPYC).", "Our DFT code, HSE06 single point (12 atoms, 64 k-points): 3.2 min on 16 vCPUs (AMD EPYC).", "Our DFT code, r²SCAN single point with band energies (12 atoms, 80 k-points, bands at 4 k-points): 19 s on 4 vCPUs (AMD EPYC).", "Our DFT code, r²SCAN DFPT Γ-point phonons, permittivity and Born charges with their ground state (12 atoms, 135 k-points, 375-point k-mesh for the density and further k-points of its own for the field's response): 5.8 min on 16 vCPUs (AMD EPYC).", "pydefect, finite-size charge corrections, 7 runs: 2 to 3 s each on 4 vCPUs (Intel Xeon), summing to 16 s.", "Its runs, timed or not, include those on the perfect crystal, and any on an element, but not those behind its hull of competing phases."]}}